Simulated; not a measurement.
{"formula": "Nb3Ir2Pd", "space_group": "P4/mmm", "property": "Bader charges", "method": {"name": "r²SCAN, with Bader's analysis of the density", "program": "our DFT code", "known_error": "In our tests on over 100 crystals, our DFT code's and VASP's mean charges of an element differed by 0.01 e in the median, and by about 0.3 e at most, in perchlorates, where our DFT code's match a calculation with all the electrons."}, "notes": ["Sites are numbered by element in the order of the structure's list, and are given only where an element's atoms differ by 0.05 e or more.", "A Bader charge is not an oxidation state: in a salt it's usually smaller, and in an alloy it also counts how the atoms share the space.", "Our own script averages the atoms' charges, and gives any maximum of the density on a bond between two like atoms of a non-metal or metalloid to those atoms.", "Electrons between the atoms, as in an electride, count as an atom's unless the density has a maximum there.", "The values leave out spin–orbit coupling."], "structure": {"cell": {"a": 2.839, "c": 11.879}, "sites": [["Nb", "1a", 0, 0, 0], ["Nb", "2g", 0, 0, 0.3263], ["Ir", "2h", 0.5, 0.5, 0.1666], ["Pd", "1d", 0.5, 0.5, 0.5]], "relaxed_in": "r²SCAN", "starting_structure": "a calculated one from the Alexandria database"}, "values": {"mean_charges_e": {"Nb": 1.11, "Ir": -1.21, "Pd": -0.91}, "charges_of_unlike_sites_e": {"Nb1": 1.19, "Nb2": 1.07}, "mean_basin_volumes_Å3": {"Nb": 13.3, "Ir": 18.8, "Pd": 18.3}}, "ground_state": {"method": "r²SCAN", "program": "our DFT code", "energy_above_hull_meV_per_atom": 32, "magnetic_order": "none"}, "run_times": {"this_property": ["Our DFT code, r²SCAN single point with Bader charges (6 atoms, 864 k-points): 12 s on 4 vCPUs (AMD EPYC)."]}}